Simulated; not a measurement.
{"formula": "MnCr2S4", "space_group": "Fd-3m", "property": "relaxed structure and ground state", "method": {"name": "OFR2", "program": "VASP 6.6.1", "in_general": "The crystal is relaxed with density functional theory in VASP, a plane-wave PAW code, using OFR2, a meta-GGA functional that takes the density's Laplacian in place of the orbitals' kinetic energy, with spin. DFT starts from a learned potential's guess (PET-MAD or PET-OMat) where that lies near the starting structure, and from the starting structure too where the guess goes far. A few collinear magnetic orders are tried wherever a moment survives, and the relaxation keeps the starting symmetry unless such an order lowers it. All this is at 0 K, for perfectly ordered crystals, without zero-point energy, spin–orbit coupling, a Hubbard U or long-range dispersion forces. VASP gives the energies, forces and stresses, and our own optimiser moves the atoms and the cell, with the stress corrected for the finite cutoff. In our tests 14 of 17 magnets with up to four atoms gave a result, for 4 to 38 core-hours each, and most larger ones hadn't after three hours on 16 CPUs. Its stress missed its energy's slope by enough to move the volumes of elemental H, Mn and Fe by 4 to 5%, and its forces on Zr were noisy by up to 0.08 eV/Å. Two elements that it doesn't take here converged in it to energies that seem too low by over 0.1 eV per atom, and a compound could do the same.", "caveats": ["In our tests this functional took one or more elements, which it isn't run on, to energies that seem too low by over 0.1 eV per atom. A compound could do the same."]}, "structure": {"origin_choice": 2, "cell": {"a": 9.975}, "sites": [["Mn", "8a", 0.125, 0.125, 0.125], ["Cr", "16d", 0.5, 0.5, 0.5], ["S", "32e", 0.2609, 0.2609, 0.2609]], "relaxed_in": "OFR2", "starting_structure": "a measured one from the Crystallography Open Database", "before_relaxation": {"space_group": "Fd-3m", "origin_choice": 2, "cell": {"a": 10.11}, "sites": [["Mn", "8a", 0.125, 0.125, 0.125], ["Cr", "16d", 0.5, 0.5, 0.5], ["S", "32e", 0.2613, 0.2613, 0.2613]]}}, "values": {"volume_Å3_per_atom": 17.72, "density_g_per_cm3": 3.84, "formation_energy_eV_per_atom": -0.882, "band_gap_eV": 0.55, "least_direct_gap_eV": 0.55, "magnetic_order": "ferrimagnetic", "net_spin_moment_μB_per_formula_unit": 1.0, "largest_atomic_spin_moment_μB": 3.9}, "measured": ["Measured at an unlisted temperature: a = 10.110 Å (Raccah et al., Journal of Applied Physics, 1966; COD 9012044). The relaxed volume is 4.0% smaller. In the measured cell, the relaxed fractional coordinates put every atom within 0.01 Å of its measured place."], "notes_on_the_results": {"notes": ["Relaxed MnCr₂S₄: space group Fd-3m, 14 atoms in the primitive cell, 17.72 Å³ per atom, 3.84 g/cm³", "Neighbours: Mn has 4 S at 2.35 Å [MnS₄ tetrahedron]. Cr has 6 S at 2.39 Å [CrS₆ octahedron, angles 85 to 95°]. S has 1 Mn at 2.35 Å and 3 Cr at 2.39 Å. The shortest Cr–Cr distance is 3.53 Å.", "Formation energy: −0.882 eV per atom, from antiferromagnetic γ-Mn (space group I4/mmm, not its usual form), antiferromagnetic bcc Cr (space group Im-3m) and orthorhombic S₈ (space group Fddd).", "Magnetism: ferrimagnetic, with a net moment of 1.00 μB per formula unit (μ₀M = 0.094 T). Spins are parallel out to 3.53 Å, and opposed in all of the Cr–Mn pairs at 4.14 Å and in none of the Mn–Mn pairs at 4.32 Å. The moments within atomic spheres, whose radii are about 0.4 of each atom's shortest bond and so grow with it, are Mn −3.90, Cr 2.53, S −0.05 μB.", "This is the lowest state found from nine collinear starts. On the structure relaxed from parallel spins, rougher runs with fewer k-points give the states these energies in meV per Mn or Cr atom, by the share of pairs that are opposed: this order (none of Cr–Cr at 3.55 Å and all of Cr–Mn at 4.17 Å), −34; none of Cr–Cr at 3.55 Å and half of Cr–Mn at 4.17 Å, −27; 2/3 of Cr–Cr at 3.55 Å and half of Cr–Mn at 4.17 Å, −19.5; parallel, 0. With each relaxed and with the full k-points, this state lies 41 meV per Mn or Cr atom below parallel spins. The list leaves out further states, from −19.0 up.", "Band gap (OFR2): 0.55 eV, direct, at Γ. Both edges belong to the minority spin."]}, "run_times": {"this_calculation": ["VASP, OFR2 single point, 7 runs (14 atoms, spin-polarised, light settings): from 3.5 min to 7.9 min (both of those: 4×4×4 k-mesh) on 4 vCPUs (AMD EPYC), summing to 40 min.", "VASP, OFR2 single point, 6 runs (spin-polarised): from 2.8 min to 19 min (both of those: 14 atoms, 5×5×5 k-mesh) on 16 vCPUs, summing to 53 min.", "The learned potential PET-OMat, finite-difference Hessian to precondition DFT's relaxation, 2 runs (14 atoms): 10 to 11 s each on 4 vCPUs (AMD EPYC).", "VASP, OFR2 relaxation, 2 runs (14 atoms, 4×4×4 k-mesh, spin-polarised): 17 min (3 steps) and 18 min (4 steps) on 16 vCPUs (AMD EPYC).", "VASP, OFR2 single point with band energies (14 atoms, 5×5×5 k-mesh, bands at 32 k-points, spin-polarised): 7.2 min on 16 vCPUs (Intel Xeon).", "Together these used 28 vCPU-hours."]}}